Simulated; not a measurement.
{"formula": "Ba5As2OSe", "space_group": "Cmc2_1", "property": "refractive index and optical absorption", "method": {"name": "r²SCAN+rVV10 by independent particles, moved to HSE06's gap, without excitons, local fields, phonons or spin–orbit coupling", "program": "dft", "known_error": "In our tests on 54 crystals with direct gaps over 1.2 eV, it missed the refractive index measured below the gap by 3% on average, while Abbe numbers were about a quarter too high, and absorption near the edge was often only half the measured."}, "notes": ["The onsets share the error of HSE06's gap. In our tests on 150 semiconductors to which it gave 1 to 4 eV, HSE06 missed the measured gap by 0.3 eV on average, and was up to about 1 eV too narrow in ionic ones.", "Coordinates of k are in the reciprocal axes of the conventional cell."], "caution": "Some of these results are doubtful; see the notes after them.", "values": {"refractive_index_at_long_wavelengths": 2.64, "electronic_permittivity": 6.97, "refractive_index_at_589_nm": 3.09, "refractive_index_at_589_nm_by_polarisation": {"along a": 2.97, "along b": 3.21, "along c": 3.09}, "birefringence_at_long_wavelengths": 0.057, "birefringence_at_589_nm": 0.242, "abbe_number": null, "onset_of_direct_absorption_at_1_per_μm_eV": 1.21, "onset_above_band_gap_eV": 0.07, "onset_of_direct_absorption_at_10_per_μm_eV": 2.25, "direct_absorption_at_589_nm_per_μm": 5.7, "efficiency_of_an_ideal_solar_cell_0.5_μm_thick_by_direct_absorption_percent": 30.3}, "structure": {"cell": {"a": 4.717, "b": 18.728, "c": 13.606}, "sites": [["Ba", "4a", 0, 0.0092, 0], ["Ba", "4a", 0, 0.2831, 0.2987], ["Ba", "4a", 0, 0.3418, 0.6241], ["Ba", "4a", 0, 0.3506, 0.9826], ["Ba", "4a", 0, 0.4775, 0.2335], ["As", "4a", 0, 0.1052, 0.2993], ["As", "4a", 0, 0.1463, 0.6529], ["O", "4a", 0, 0.4767, 0.5663], ["Se", "4a", 0, 0.1806, 0.96]], "relaxed_in": "r²SCAN+rVV10", "starting_structure": "a calculated one from the Alexandria database"}, "ground_state": {"method": "r²SCAN+rVV10", "program": "dft", "energy_above_hull_meV_per_atom": 46, "magnetic_order": "none"}, "notes_on_the_results": {"notes": ["Every transition is moved up by 0.33 eV, which makes the least direct gap 1.14 eV, as in HSE06. That is also its band gap.", "The transition across r²SCAN+rVV10's least direct gap, at the zone-boundary point k = (0, 1, 0), is weak: its Kane energy 2|p|²/m is 0.91 eV, as a mean over polarisations (2.7 along a, 0.00 along b and 0.00 along c). The first transition at that point whose mean Kane energy is 1 eV or more lies 1.62 eV higher.", "Some polarisation reaches 1 per μm at 1.15 eV, and at 1.93 eV all of them do, a spread of 0.77 eV. By axis, it is first reached at 1.15 eV along a, 1.93 eV along b and 1.26 eV along c.", "Up to 8 eV, the mean ε₂, smoothed, has a peak of 7.2 at 4.6 eV.", "Light of 589 nm lies above the direct gap, so the index there is the real part of a complex one, which we haven't tested and which can change fast with the wavelength. The mean index rises by 0.2127 from 656 to 486 nm, for an Abbe number of 9.9, which doesn't count, since the crystal absorbs at or near those wavelengths.", "Sunlight (AM1.5G) offers 42.8 mA/cm² above the band gap of 1.14 eV, of which a film 500 nm thick on a mirror, with no reflection at its front, absorbs 38.8. With only the radiative loss of a perfect absorber with that gap, a film's efficiency would be 30.3%.", "The remaining notes are on the crystal's structure and ground state.", "At its size, the gap in r²SCAN+rVV10 is typically 20 to 40% too narrow, by our tests, and can be under half the real one."]}, "run_times": {"this_property": ["HSE06 single point with band energies (18 atoms, 24 k-points, bands at 3 k-points): 64 s on 32 vCPUs (AMD EPYC).", "r²SCAN+rVV10 single point with independent-particle optics, 2 runs (18 atoms, 81 k-points): 66 s (1 k-point for the optics, 80 empty bands) and 15 min (153 empty bands) on 16 vCPUs (AMD EPYC).", "Together these used 4.9 vCPU-hours."]}}